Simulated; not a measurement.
{"formula": "Ca2ZrS4", "space_group": "Pbam", "property": "surface energy and band edges", "of": {"face": "(1 1 1)", "termination": "2 S, with Ca at 0.13 Å beneath it as cut"}, "method": {"name": "r²SCAN on a slab, with HSE06 for the band edges that are marked so", "program": "dft", "known_error": "In our tests on ten faces, ionisation energies were on average 0.4 eV off in HSE06 and 0.8 in r²SCAN, and up to 1.1 and 1.7 too low (MgO), and seven faces' affinities 0.3 and 0.4 eV off on average, and up to 0.9 and 1.2; the surface energy is untested."}, "notes": ["The cut breaks 10.2 Ca–S (2.79 to 3.35 Å) and 4.1 Zr–S (2.61 Å) bonds per nm², for the two new faces together.", "The slab is bare and stoichiometric. A learned potential (PET-OMat) chose its cut and starting positions, from which r²SCAN relaxed it, with its middle held. A reconstruction may have been missed.", "The remaining notes are on the crystal's structure and ground state.", "The gap in r²SCAN is typically 20 to 30% too narrow, by our tests."], "structure": {"cell": {"a": 6.999, "b": 11.764, "c": 3.888}, "sites": [["Ca", "4g", 0.0943, 0.3169, 0], ["Zr", "2b", 0, 0, 0.5], ["S", "4g", 0.238, 0.0453, 0], ["S", "4h", 0.1213, 0.7965, 0.5]], "relaxed_in": "r²SCAN", "starting_structure": "a calculated one from the Alexandria database", "slab": {"atoms": 84, "thickness_A": 19.6, "surface_cell": {"a": 8.01, "b": 12.39, "gamma": 81.2}}}, "values": {"surface_energy_J_per_m2": 0.59, "ionisation_energy_eV": 5.49, "electron_affinity_eV": 3.89, "ionisation_energy_hse06_eV": 5.84, "electron_affinity_hse06_eV": 3.67, "gap_at_face_eV": 1.6, "tensile_surface_stress_averaged_over_directions_N_per_m": 0.2, "outer_atoms_move_out_from_slab_middle_A": {"S": {"least": -0.24, "greatest": 0.07}}}, "ground_state": {"method": "r²SCAN", "program": "dft", "energy_above_hull_meV_per_atom": 23, "magnetic_order": "none"}, "notes_on_the_results": {"notes": ["The remaining notes are on the crystal's structure and ground state.", "Another structure of this formula, one from our own calculations in space group Cmmm, lies 21 meV per atom below the crystal."]}, "run_times": {"this_property": ["The learned potential PET-OMat, first guess at the structure, which DFT may not use (14 atoms): 10 s on 4 vCPUs (AMD EPYC).", "The learned potential PET-OMat, screening and relaxations of candidate slabs, 3 runs (at most 128 atoms): from 32 s (1 face) to 9.8 min (12 faces) on 16 vCPUs, summing to 12 min.", "r²SCAN relaxation in a fixed cell, 7 runs (cell with vacuum): from 9 s (14 atoms, 15 k-points, 4 steps) to 38 s (84 atoms, 4 k-points, 6 steps) on 16 vCPUs, summing to 2.7 min.", "r²SCAN relaxation in a fixed cell (14 atoms, 15 k-points, cell with vacuum, 5 steps): 20 s on 4 vCPUs (Intel Xeon).", "r²SCAN single point, 6 runs (cell with vacuum): from 12 s (28 atoms, 18 k-points) to 52 s (84 atoms, 6 k-points) on 16 vCPUs, summing to 2.1 min.", "r²SCAN single point, 10 runs: from 10 s (14 atoms, 54 k-points) to 33 s (28 atoms, 12 k-points, cell with vacuum) on 4 vCPUs (Intel Xeon), summing to 3.0 min.", "r²SCAN single point with band energies, 4 runs (cell with vacuum): from 27 s (28 atoms, 18 k-points, bands at 26 k-points) to 2.2 min (42 atoms, 12 k-points, bands at 21 k-points) on 16 vCPUs, summing to 4.3 min.", "r²SCAN single point with band energies, 2 runs (14 atoms, 30 k-points, bands at 1 k-point): 8 s each on 4 vCPUs (Intel Xeon).", "HSE06 single point with band energies (14 atoms, 30 k-points, bands at 1 k-point): 11 s on 16 vCPUs (AMD EPYC).", "HSE06 single point, 4 runs (cell with vacuum): from 14 s (14 atoms, 8 k-points) to 1.9 min (28 atoms, 8 k-points) on 16 vCPUs, summing to 3.2 min.", "Together these used 6.7 vCPU-hours.", "These runs were for 4 cuts of its faces together."]}}